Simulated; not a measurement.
{"series": "Quadrupole couplings: single H atoms in oxygen vacancies in amorphous In–Ga–Zn oxides in which Zn is 5/6 of the cations", "what_changes": "how much of the rest is Ga, in place of In, and the rate of cooling where the members' names differ in it", "about": "These values are gathered from the members' own records, and the series may have further members that aren't given here. A pair of members is compared in the methods that have both. The methods disagree on it if two put it in opposite orders, each by more than any stated margin, and it's otherwise too close to tell if one is within that margin. Signs are counted likewise. A percentage is null where the mean size is within the margin. Agreement between methods doesn't show that they're right.", "quantities": [{"quantity": "the mean over a film of the size of ²H's C_Q at an H on metal at charge +1, in MHz", "methods_and_checks": ["Plane-wave PAW DFT in VASP 6.6.1, with the potentials In_d, Ga_d_GW, Zn, O and H, at 450 eV, in a periodic amorphous cell of about 72 metal atoms, made self-consistent at the one k-point (¼, ¼, ¼). Each run begins with a rough one in PBEsol, which in a charged cell gives a BRMIX warning, as it starts from neutral atoms. Every run is a single point at a structure that r²SCAN relaxed in our DFT code, in a cell that a learned potential had quenched. A defect's structure is a minimum from a search about one site. It needn't be the lowest there, nor its charge the stable one. The cell has one defect for about 100 O, and a uniform background cancels any charge. Its O are matched to the perfect film's by the least movement, which also names any vacant site, and a distance from the defect is from the nearest of that site and its H. r²SCAN and LAK are meta-GGAs, and HSE06 is a screened hybrid. A quadrupole coupling, as NMR sees it, is C_Q = eQV_zz/h, where V_zz is the largest principal value in size of the electric field gradient at the nucleus, with the atoms at rest and no spin. η is that tensor's asymmetry, from 0 to 1, and near 1 the sign of C_Q means little. Q is 2.85783 for ²H, −25.58 for ¹⁷O, 772 for ¹¹⁵In, 107 for ⁷¹Ga and 122 for ⁶⁷Zn, in mb (Pyykkö, Mol. Phys. 116, 1328, 2018), the last good to 8%. The cores are frozen, so their polarisation is left out. The atoms described are any H, any hydroxyl's O, the nearest metal to any H on metal and, where electrons are trapped, the nearby metal or pair of metals whose spheres gain most s electrons in r²SCAN. Beside an H, those must also match the metals that hold the electrons in our DFT code. If that leaves no O or no metal, the most changed one is added, which is that within 4 Å whose 1s level the defect moves most, up or down. In, Ga and Zn count as bonded to O within 2.65, 2.35 and 2.5 Å, and to H within 2.45, 2.2 and 2.25, and H to O within 1.3. Against PySCF's r²SCAN with all electrons in 11 small molecules, the gradients at In, Ga and Zn were on average 10 to 12% too small with the usual potentials, and 2 to 4% with semicore ones, which free the next s and p shells. With either they were about 4% too small at O, and 3% too large at H. In four cells of amorphous InGaZnO₄, semicore potentials raised In's by 10%, Ga's by 9% and Zn's by 4%. No value here is corrected for that. In five defects' cells with the usual potentials, a cutoff of 600 eV or four k-points moved an element's in r²SCAN by under 1% on average. No larger cell was tried, and no second code has repeated a film. Against seven measured couplings of Zn, Ga and O in crystalline oxides and hydroxides, r²SCAN's median miss was 20%, which misses our bar of 15%, LAK's 20% and HSE06's 18%. r²SCAN's were 20 to 26% too small at three Ga, 43% at the one Zn, and up to 17% too large at three O. With semicore potentials, which we tried afterwards, its median miss was 18%. We found none at In or H, or in a film. Sites with no such form, which can be most of them, give no value. Two sites that lead to one form count once, and a quantity is over those that have it in all its methods. The methods share their atoms, so they can agree on a difference that is only the sample's scatter."], "members": [{"member": "In:Ga:Zn = 1:0:5, cooled at 30 K/ps", "note": "Over 19 values, with a standard error of about 0.003. In 2, the form leaves a lasting rearrangement of the film. In 2, the form lies over another that a wider search found at its site.", "r²SCAN": 0.048, "LAK": 0.05, "HSE06": 0.05}, {"member": "In:Ga:Zn = 0:1:5, cooled at 30 K/ps", "note": "Over 22 values, with a standard error of about 0.003. In 2, the form lies over another that a wider search found at its site. In 3, the form leaves a lasting rearrangement of the film.", "r²SCAN": 0.061, "LAK": 0.063, "HSE06": 0.063}], "agreement": {"margin": 0.005, "all methods": {"on_each_member's_sign": {"agree": 2, "disagree": 0}, "on_each_pair's_order": {"agree": 1, "disagree": 0}}, "LAK against r²SCAN": {"on_each_member's_sign": {"agree": 2, "disagree": 0}, "on_each_pair's_order": {"agree": 1, "disagree": 0}, "mean_difference": 0.002, "mean_absolute_difference_as_percent_of_the_mean_size": 3.7, "mean_absolute_difference_in_changes_between_members_as_percent_of_their_mean_size": 0.0}, "HSE06 against r²SCAN": {"on_each_member's_sign": {"agree": 2, "disagree": 0}, "on_each_pair's_order": {"agree": 1, "disagree": 0}, "mean_difference": 0.002, "mean_absolute_difference_as_percent_of_the_mean_size": 3.7, "mean_absolute_difference_in_changes_between_members_as_percent_of_their_mean_size": 0.0}}}, {"quantity": "the mean over a film of the size of ²H's C_Q at an H on metal at charge −1 (with two electrons trapped on metals), in MHz", "methods_and_checks": ["Plane-wave PAW DFT in VASP 6.6.1, with the potentials In_d, Ga_d_GW, Zn, O and H, at 450 eV, in a periodic amorphous cell of about 72 metal atoms, made self-consistent at the one k-point (¼, ¼, ¼). Each run begins with a rough one in PBEsol, which in a charged cell gives a BRMIX warning, as it starts from neutral atoms. Every run is a single point at a structure that r²SCAN relaxed in our DFT code, in a cell that a learned potential had quenched. A defect's structure is a minimum from a search about one site. It needn't be the lowest there, nor its charge the stable one. The cell has one defect for about 100 O, and a uniform background cancels any charge. Its O are matched to the perfect film's by the least movement, which also names any vacant site, and a distance from the defect is from the nearest of that site and its H. r²SCAN and LAK are meta-GGAs, and HSE06 is a screened hybrid. A quadrupole coupling, as NMR sees it, is C_Q = eQV_zz/h, where V_zz is the largest principal value in size of the electric field gradient at the nucleus, with the atoms at rest and no spin. η is that tensor's asymmetry, from 0 to 1, and near 1 the sign of C_Q means little. Q is 2.85783 for ²H, −25.58 for ¹⁷O, 772 for ¹¹⁵In, 107 for ⁷¹Ga and 122 for ⁶⁷Zn, in mb (Pyykkö, Mol. Phys. 116, 1328, 2018), the last good to 8%. The cores are frozen, so their polarisation is left out. The atoms described are any H, any hydroxyl's O, the nearest metal to any H on metal and, where electrons are trapped, the nearby metal or pair of metals whose spheres gain most s electrons in r²SCAN. Beside an H, those must also match the metals that hold the electrons in our DFT code. If that leaves no O or no metal, the most changed one is added, which is that within 4 Å whose 1s level the defect moves most, up or down. In, Ga and Zn count as bonded to O within 2.65, 2.35 and 2.5 Å, and to H within 2.45, 2.2 and 2.25, and H to O within 1.3. Against PySCF's r²SCAN with all electrons in 11 small molecules, the gradients at In, Ga and Zn were on average 10 to 12% too small with the usual potentials, and 2 to 4% with semicore ones, which free the next s and p shells. With either they were about 4% too small at O, and 3% too large at H. In four cells of amorphous InGaZnO₄, semicore potentials raised In's by 10%, Ga's by 9% and Zn's by 4%. No value here is corrected for that. In five defects' cells with the usual potentials, a cutoff of 600 eV or four k-points moved an element's in r²SCAN by under 1% on average. No larger cell was tried, and no second code has repeated a film. Against seven measured couplings of Zn, Ga and O in crystalline oxides and hydroxides, r²SCAN's median miss was 20%, which misses our bar of 15%, LAK's 20% and HSE06's 18%. r²SCAN's were 20 to 26% too small at three Ga, 43% at the one Zn, and up to 17% too large at three O. With semicore potentials, which we tried afterwards, its median miss was 18%. We found none at In or H, or in a film. Sites with no such form, which can be most of them, give no value. Two sites that lead to one form count once, and a quantity is over those that have it in all its methods. The methods share their atoms, so they can agree on a difference that is only the sample's scatter."], "members": [{"member": "In:Ga:Zn = 1:0:5, cooled at 30 K/ps", "note": "Over 19 values, with a standard error of about 0.004. In 16, the form is shallow in r²SCAN, and may ionise in a larger cell. In 19, the form is of a sort that in HSE06 is almost never as stable as charge +1, except in Ga-rich films with no In. In 7, the form lies over another that a wider search found at its site. In 2, the form leaves a lasting rearrangement of the film.", "r²SCAN": 0.055, "LAK": 0.057, "HSE06": 0.057}, {"member": "In:Ga:Zn = 0:1:5, cooled at 30 K/ps", "note": "Over 25 values, with a standard error of about 0.003. In 12, the form is shallow in r²SCAN, and may ionise in a larger cell. In 12, the form lies over another that a wider search found at its site. In 25, the form is of a sort that in HSE06 is almost never as stable as charge +1, except in Ga-rich films with no In. In 1, the form relaxes to another structure in HSE06.", "r²SCAN": 0.054, "LAK": 0.056, "HSE06": 0.056}], "agreement": {"margin": 0.006, "all methods": {"on_each_member's_sign": {"agree": 2, "disagree": 0}, "on_each_pair's_order": {"agree": 0, "disagree": 0, "too_close_to_tell": 1}}, "LAK against r²SCAN": {"on_each_member's_sign": {"agree": 2, "disagree": 0}, "on_each_pair's_order": {"agree": 0, "disagree": 0, "too_close_to_tell": 1}, "mean_difference": 0.002, "mean_absolute_difference_as_percent_of_the_mean_size": 3.7, "mean_absolute_difference_in_changes_between_members_as_percent_of_their_mean_size": null}, "HSE06 against r²SCAN": {"on_each_member's_sign": {"agree": 2, "disagree": 0}, "on_each_pair's_order": {"agree": 0, "disagree": 0, "too_close_to_tell": 1}, "mean_difference": 0.002, "mean_absolute_difference_as_percent_of_the_mean_size": 3.7, "mean_absolute_difference_in_changes_between_members_as_percent_of_their_mean_size": null}}}, {"quantity": "the mean over a film of the size of ¹⁷O's C_Q at the most changed O within 4 Å at charge +1, in MHz", "methods_and_checks": ["Plane-wave PAW DFT in VASP 6.6.1, with the potentials In_d, Ga_d_GW, Zn, O and H, at 450 eV, in a periodic amorphous cell of about 72 metal atoms, made self-consistent at the one k-point (¼, ¼, ¼). Each run begins with a rough one in PBEsol, which in a charged cell gives a BRMIX warning, as it starts from neutral atoms. Every run is a single point at a structure that r²SCAN relaxed in our DFT code, in a cell that a learned potential had quenched. A defect's structure is a minimum from a search about one site. It needn't be the lowest there, nor its charge the stable one. The cell has one defect for about 100 O, and a uniform background cancels any charge. Its O are matched to the perfect film's by the least movement, which also names any vacant site, and a distance from the defect is from the nearest of that site and its H. r²SCAN and LAK are meta-GGAs, and HSE06 is a screened hybrid. A quadrupole coupling, as NMR sees it, is C_Q = eQV_zz/h, where V_zz is the largest principal value in size of the electric field gradient at the nucleus, with the atoms at rest and no spin. η is that tensor's asymmetry, from 0 to 1, and near 1 the sign of C_Q means little. Q is 2.85783 for ²H, −25.58 for ¹⁷O, 772 for ¹¹⁵In, 107 for ⁷¹Ga and 122 for ⁶⁷Zn, in mb (Pyykkö, Mol. Phys. 116, 1328, 2018), the last good to 8%. The cores are frozen, so their polarisation is left out. The atoms described are any H, any hydroxyl's O, the nearest metal to any H on metal and, where electrons are trapped, the nearby metal or pair of metals whose spheres gain most s electrons in r²SCAN. Beside an H, those must also match the metals that hold the electrons in our DFT code. If that leaves no O or no metal, the most changed one is added, which is that within 4 Å whose 1s level the defect moves most, up or down. In, Ga and Zn count as bonded to O within 2.65, 2.35 and 2.5 Å, and to H within 2.45, 2.2 and 2.25, and H to O within 1.3. Against PySCF's r²SCAN with all electrons in 11 small molecules, the gradients at In, Ga and Zn were on average 10 to 12% too small with the usual potentials, and 2 to 4% with semicore ones, which free the next s and p shells. With either they were about 4% too small at O, and 3% too large at H. In four cells of amorphous InGaZnO₄, semicore potentials raised In's by 10%, Ga's by 9% and Zn's by 4%. No value here is corrected for that. In five defects' cells with the usual potentials, a cutoff of 600 eV or four k-points moved an element's in r²SCAN by under 1% on average. No larger cell was tried, and no second code has repeated a film. Against seven measured couplings of Zn, Ga and O in crystalline oxides and hydroxides, r²SCAN's median miss was 20%, which misses our bar of 15%, LAK's 20% and HSE06's 18%. r²SCAN's were 20 to 26% too small at three Ga, 43% at the one Zn, and up to 17% too large at three O. With semicore potentials, which we tried afterwards, its median miss was 18%. We found none at In or H, or in a film. Sites with no such form, which can be most of them, give no value. Two sites that lead to one form count once, and a quantity is over those that have it in all its methods. The methods share their atoms, so they can agree on a difference that is only the sample's scatter."], "members": [{"member": "In:Ga:Zn = 1:0:5, cooled at 30 K/ps", "note": "Over 19 values, with a standard error of about 0.31. In 2, the form leaves a lasting rearrangement of the film. In 2, the form lies over another that a wider search found at its site.", "r²SCAN": 2.82, "LAK": 2.66, "HSE06": 2.93}, {"member": "In:Ga:Zn = 0:1:5, cooled at 30 K/ps", "note": "Over 22 values, with a standard error of about 0.27. In 2, the form lies over another that a wider search found at its site. In 3, the form leaves a lasting rearrangement of the film.", "r²SCAN": 3.93, "LAK": 3.68, "HSE06": 4.07}], "agreement": {"margin": 0.44, "all methods": {"on_each_member's_sign": {"agree": 2, "disagree": 0}, "on_each_pair's_order": {"agree": 1, "disagree": 0}}, "LAK against r²SCAN": {"on_each_member's_sign": {"agree": 2, "disagree": 0}, "on_each_pair's_order": {"agree": 1, "disagree": 0}, "mean_difference": -0.205, "mean_absolute_difference_as_percent_of_the_mean_size": 6.1, "mean_absolute_difference_in_changes_between_members_as_percent_of_their_mean_size": 8.1}, "HSE06 against r²SCAN": {"on_each_member's_sign": {"agree": 2, "disagree": 0}, "on_each_pair's_order": {"agree": 1, "disagree": 0}, "mean_difference": 0.125, "mean_absolute_difference_as_percent_of_the_mean_size": 3.7, "mean_absolute_difference_in_changes_between_members_as_percent_of_their_mean_size": 2.7}}}, {"quantity": "the mean over a film of the size of ¹⁷O's C_Q at the most changed O within 4 Å at charge −1 (with two electrons trapped on metals), in MHz", "methods_and_checks": ["Plane-wave PAW DFT in VASP 6.6.1, with the potentials In_d, Ga_d_GW, Zn, O and H, at 450 eV, in a periodic amorphous cell of about 72 metal atoms, made self-consistent at the one k-point (¼, ¼, ¼). Each run begins with a rough one in PBEsol, which in a charged cell gives a BRMIX warning, as it starts from neutral atoms. Every run is a single point at a structure that r²SCAN relaxed in our DFT code, in a cell that a learned potential had quenched. A defect's structure is a minimum from a search about one site. It needn't be the lowest there, nor its charge the stable one. The cell has one defect for about 100 O, and a uniform background cancels any charge. Its O are matched to the perfect film's by the least movement, which also names any vacant site, and a distance from the defect is from the nearest of that site and its H. r²SCAN and LAK are meta-GGAs, and HSE06 is a screened hybrid. A quadrupole coupling, as NMR sees it, is C_Q = eQV_zz/h, where V_zz is the largest principal value in size of the electric field gradient at the nucleus, with the atoms at rest and no spin. η is that tensor's asymmetry, from 0 to 1, and near 1 the sign of C_Q means little. Q is 2.85783 for ²H, −25.58 for ¹⁷O, 772 for ¹¹⁵In, 107 for ⁷¹Ga and 122 for ⁶⁷Zn, in mb (Pyykkö, Mol. Phys. 116, 1328, 2018), the last good to 8%. The cores are frozen, so their polarisation is left out. The atoms described are any H, any hydroxyl's O, the nearest metal to any H on metal and, where electrons are trapped, the nearby metal or pair of metals whose spheres gain most s electrons in r²SCAN. Beside an H, those must also match the metals that hold the electrons in our DFT code. If that leaves no O or no metal, the most changed one is added, which is that within 4 Å whose 1s level the defect moves most, up or down. In, Ga and Zn count as bonded to O within 2.65, 2.35 and 2.5 Å, and to H within 2.45, 2.2 and 2.25, and H to O within 1.3. Against PySCF's r²SCAN with all electrons in 11 small molecules, the gradients at In, Ga and Zn were on average 10 to 12% too small with the usual potentials, and 2 to 4% with semicore ones, which free the next s and p shells. With either they were about 4% too small at O, and 3% too large at H. In four cells of amorphous InGaZnO₄, semicore potentials raised In's by 10%, Ga's by 9% and Zn's by 4%. No value here is corrected for that. In five defects' cells with the usual potentials, a cutoff of 600 eV or four k-points moved an element's in r²SCAN by under 1% on average. No larger cell was tried, and no second code has repeated a film. Against seven measured couplings of Zn, Ga and O in crystalline oxides and hydroxides, r²SCAN's median miss was 20%, which misses our bar of 15%, LAK's 20% and HSE06's 18%. r²SCAN's were 20 to 26% too small at three Ga, 43% at the one Zn, and up to 17% too large at three O. With semicore potentials, which we tried afterwards, its median miss was 18%. We found none at In or H, or in a film. Sites with no such form, which can be most of them, give no value. Two sites that lead to one form count once, and a quantity is over those that have it in all its methods. The methods share their atoms, so they can agree on a difference that is only the sample's scatter."], "members": [{"member": "In:Ga:Zn = 1:0:5, cooled at 30 K/ps", "note": "Over 19 values, with a standard error of about 0.26. In 16, the form is shallow in r²SCAN, and may ionise in a larger cell. In 19, the form is of a sort that in HSE06 is almost never as stable as charge +1, except in Ga-rich films with no In. In 7, the form lies over another that a wider search found at its site. In 2, the form leaves a lasting rearrangement of the film.", "r²SCAN": 2.46, "LAK": 2.34, "HSE06": 2.54}, {"member": "In:Ga:Zn = 0:1:5, cooled at 30 K/ps", "note": "Over 25 values, with a standard error of about 0.24. In 12, the form is shallow in r²SCAN, and may ionise in a larger cell. In 12, the form lies over another that a wider search found at its site. In 25, the form is of a sort that in HSE06 is almost never as stable as charge +1, except in Ga-rich films with no In. In 1, the form relaxes to another structure in HSE06.", "r²SCAN": 3.1, "LAK": 2.92, "HSE06": 3.19}], "agreement": {"margin": 0.36, "all methods": {"on_each_member's_sign": {"agree": 2, "disagree": 0}, "on_each_pair's_order": {"agree": 1, "disagree": 0}}, "LAK against r²SCAN": {"on_each_member's_sign": {"agree": 2, "disagree": 0}, "on_each_pair's_order": {"agree": 1, "disagree": 0}, "mean_difference": -0.15, "mean_absolute_difference_as_percent_of_the_mean_size": 5.4, "mean_absolute_difference_in_changes_between_members_as_percent_of_their_mean_size": 9.4}, "HSE06 against r²SCAN": {"on_each_member's_sign": {"agree": 2, "disagree": 0}, "on_each_pair's_order": {"agree": 1, "disagree": 0}, "mean_difference": 0.085, "mean_absolute_difference_as_percent_of_the_mean_size": 3.1, "mean_absolute_difference_in_changes_between_members_as_percent_of_their_mean_size": 1.6}}}, {"quantity": "the mean over a film of the size of ⁶⁷Zn's C_Q at a metal with a share of the trapped electrons at charge −1 (with two electrons trapped on metals), in MHz", "methods_and_checks": ["Plane-wave PAW DFT in VASP 6.6.1, with the potentials In_d, Ga_d_GW, Zn, O and H, at 450 eV, in a periodic amorphous cell of about 72 metal atoms, made self-consistent at the one k-point (¼, ¼, ¼). Each run begins with a rough one in PBEsol, which in a charged cell gives a BRMIX warning, as it starts from neutral atoms. Every run is a single point at a structure that r²SCAN relaxed in our DFT code, in a cell that a learned potential had quenched. A defect's structure is a minimum from a search about one site. It needn't be the lowest there, nor its charge the stable one. The cell has one defect for about 100 O, and a uniform background cancels any charge. Its O are matched to the perfect film's by the least movement, which also names any vacant site, and a distance from the defect is from the nearest of that site and its H. r²SCAN and LAK are meta-GGAs, and HSE06 is a screened hybrid. A quadrupole coupling, as NMR sees it, is C_Q = eQV_zz/h, where V_zz is the largest principal value in size of the electric field gradient at the nucleus, with the atoms at rest and no spin. η is that tensor's asymmetry, from 0 to 1, and near 1 the sign of C_Q means little. Q is 2.85783 for ²H, −25.58 for ¹⁷O, 772 for ¹¹⁵In, 107 for ⁷¹Ga and 122 for ⁶⁷Zn, in mb (Pyykkö, Mol. Phys. 116, 1328, 2018), the last good to 8%. The cores are frozen, so their polarisation is left out. The atoms described are any H, any hydroxyl's O, the nearest metal to any H on metal and, where electrons are trapped, the nearby metal or pair of metals whose spheres gain most s electrons in r²SCAN. Beside an H, those must also match the metals that hold the electrons in our DFT code. If that leaves no O or no metal, the most changed one is added, which is that within 4 Å whose 1s level the defect moves most, up or down. In, Ga and Zn count as bonded to O within 2.65, 2.35 and 2.5 Å, and to H within 2.45, 2.2 and 2.25, and H to O within 1.3. Against PySCF's r²SCAN with all electrons in 11 small molecules, the gradients at In, Ga and Zn were on average 10 to 12% too small with the usual potentials, and 2 to 4% with semicore ones, which free the next s and p shells. With either they were about 4% too small at O, and 3% too large at H. In four cells of amorphous InGaZnO₄, semicore potentials raised In's by 10%, Ga's by 9% and Zn's by 4%. No value here is corrected for that. In five defects' cells with the usual potentials, a cutoff of 600 eV or four k-points moved an element's in r²SCAN by under 1% on average. No larger cell was tried, and no second code has repeated a film. Against seven measured couplings of Zn, Ga and O in crystalline oxides and hydroxides, r²SCAN's median miss was 20%, which misses our bar of 15%, LAK's 20% and HSE06's 18%. r²SCAN's were 20 to 26% too small at three Ga, 43% at the one Zn, and up to 17% too large at three O. With semicore potentials, which we tried afterwards, its median miss was 18%. We found none at In or H, or in a film. Sites with no such form, which can be most of them, give no value. Two sites that lead to one form count once, and a quantity is over those that have it in all its methods. The methods share their atoms, so they can agree on a difference that is only the sample's scatter."], "members": [{"member": "In:Ga:Zn = 1:0:5, cooled at 30 K/ps", "note": "Over 22 values, with a standard error of about 2.3. In 17, the form is shallow in r²SCAN, and may ionise in a larger cell. In 22, the form is of a sort that in HSE06 is almost never as stable as charge +1, except in Ga-rich films with no In. In 10, the form lies over another that a wider search found at its site. In 1, the form leaves a lasting rearrangement of the film."}, {"member": "In:Ga:Zn = 0:1:5, cooled at 30 K/ps", "note": "Over 31 values, with a standard error of about 2.0. In 15, the form is shallow in r²SCAN, and may ionise in a larger cell. In 16, the form lies over another that a wider search found at its site. In 31, the form is of a sort that in HSE06 is almost never as stable as charge +1, except in Ga-rich films with no In. In 1, the form relaxes to another structure in HSE06.", "r²SCAN": 23.1, "LAK": 23.8, "HSE06": 24.3}]}, {"quantity": "the mean over a film of the size of ⁶⁷Zn's C_Q at the nearest metal to an H on metal at charge +1, in MHz", "methods_and_checks": ["Plane-wave PAW DFT in VASP 6.6.1, with the potentials In_d, Ga_d_GW, Zn, O and H, at 450 eV, in a periodic amorphous cell of about 72 metal atoms, made self-consistent at the one k-point (¼, ¼, ¼). Each run begins with a rough one in PBEsol, which in a charged cell gives a BRMIX warning, as it starts from neutral atoms. Every run is a single point at a structure that r²SCAN relaxed in our DFT code, in a cell that a learned potential had quenched. A defect's structure is a minimum from a search about one site. It needn't be the lowest there, nor its charge the stable one. The cell has one defect for about 100 O, and a uniform background cancels any charge. Its O are matched to the perfect film's by the least movement, which also names any vacant site, and a distance from the defect is from the nearest of that site and its H. r²SCAN and LAK are meta-GGAs, and HSE06 is a screened hybrid. A quadrupole coupling, as NMR sees it, is C_Q = eQV_zz/h, where V_zz is the largest principal value in size of the electric field gradient at the nucleus, with the atoms at rest and no spin. η is that tensor's asymmetry, from 0 to 1, and near 1 the sign of C_Q means little. Q is 2.85783 for ²H, −25.58 for ¹⁷O, 772 for ¹¹⁵In, 107 for ⁷¹Ga and 122 for ⁶⁷Zn, in mb (Pyykkö, Mol. Phys. 116, 1328, 2018), the last good to 8%. The cores are frozen, so their polarisation is left out. The atoms described are any H, any hydroxyl's O, the nearest metal to any H on metal and, where electrons are trapped, the nearby metal or pair of metals whose spheres gain most s electrons in r²SCAN. Beside an H, those must also match the metals that hold the electrons in our DFT code. If that leaves no O or no metal, the most changed one is added, which is that within 4 Å whose 1s level the defect moves most, up or down. In, Ga and Zn count as bonded to O within 2.65, 2.35 and 2.5 Å, and to H within 2.45, 2.2 and 2.25, and H to O within 1.3. Against PySCF's r²SCAN with all electrons in 11 small molecules, the gradients at In, Ga and Zn were on average 10 to 12% too small with the usual potentials, and 2 to 4% with semicore ones, which free the next s and p shells. With either they were about 4% too small at O, and 3% too large at H. In four cells of amorphous InGaZnO₄, semicore potentials raised In's by 10%, Ga's by 9% and Zn's by 4%. No value here is corrected for that. In five defects' cells with the usual potentials, a cutoff of 600 eV or four k-points moved an element's in r²SCAN by under 1% on average. No larger cell was tried, and no second code has repeated a film. Against seven measured couplings of Zn, Ga and O in crystalline oxides and hydroxides, r²SCAN's median miss was 20%, which misses our bar of 15%, LAK's 20% and HSE06's 18%. r²SCAN's were 20 to 26% too small at three Ga, 43% at the one Zn, and up to 17% too large at three O. With semicore potentials, which we tried afterwards, its median miss was 18%. We found none at In or H, or in a film. Sites with no such form, which can be most of them, give no value. Two sites that lead to one form count once, and a quantity is over those that have it in all its methods. The methods share their atoms, so they can agree on a difference that is only the sample's scatter."], "members": [{"member": "In:Ga:Zn = 1:0:5, cooled at 30 K/ps", "note": "Over 18 values, with a standard error of about 1.2. In 2, the form leaves a lasting rearrangement of the film. In 2, the form lies over another that a wider search found at its site.", "r²SCAN": 16.1, "LAK": 16.3, "HSE06": 16.6}, {"member": "In:Ga:Zn = 0:1:5, cooled at 30 K/ps", "note": "Over 12 values, with a standard error of about 2.1. In 2, the form lies over another that a wider search found at its site. In 1, the form leaves a lasting rearrangement of the film.", "r²SCAN": 18.7, "LAK": 19.1, "HSE06": 19.3}], "agreement": {"margin": 3.0, "all methods": {"on_each_member's_sign": {"agree": 2, "disagree": 0}, "on_each_pair's_order": {"agree": 0, "disagree": 0, "too_close_to_tell": 1}}, "LAK against r²SCAN": {"on_each_member's_sign": {"agree": 2, "disagree": 0}, "on_each_pair's_order": {"agree": 0, "disagree": 0, "too_close_to_tell": 1}, "mean_difference": 0.3, "mean_absolute_difference_as_percent_of_the_mean_size": 1.7, "mean_absolute_difference_in_changes_between_members_as_percent_of_their_mean_size": null}, "HSE06 against r²SCAN": {"on_each_member's_sign": {"agree": 2, "disagree": 0}, "on_each_pair's_order": {"agree": 0, "disagree": 0, "too_close_to_tell": 1}, "mean_difference": 0.55, "mean_absolute_difference_as_percent_of_the_mean_size": 3.2, "mean_absolute_difference_in_changes_between_members_as_percent_of_their_mean_size": null}}}, {"quantity": "the mean over a film of the size of ⁶⁷Zn's C_Q at the nearest metal to an H on metal at charge −1 (with two electrons trapped on metals), in MHz", "methods_and_checks": ["Plane-wave PAW DFT in VASP 6.6.1, with the potentials In_d, Ga_d_GW, Zn, O and H, at 450 eV, in a periodic amorphous cell of about 72 metal atoms, made self-consistent at the one k-point (¼, ¼, ¼). Each run begins with a rough one in PBEsol, which in a charged cell gives a BRMIX warning, as it starts from neutral atoms. Every run is a single point at a structure that r²SCAN relaxed in our DFT code, in a cell that a learned potential had quenched. A defect's structure is a minimum from a search about one site. It needn't be the lowest there, nor its charge the stable one. The cell has one defect for about 100 O, and a uniform background cancels any charge. Its O are matched to the perfect film's by the least movement, which also names any vacant site, and a distance from the defect is from the nearest of that site and its H. r²SCAN and LAK are meta-GGAs, and HSE06 is a screened hybrid. A quadrupole coupling, as NMR sees it, is C_Q = eQV_zz/h, where V_zz is the largest principal value in size of the electric field gradient at the nucleus, with the atoms at rest and no spin. η is that tensor's asymmetry, from 0 to 1, and near 1 the sign of C_Q means little. Q is 2.85783 for ²H, −25.58 for ¹⁷O, 772 for ¹¹⁵In, 107 for ⁷¹Ga and 122 for ⁶⁷Zn, in mb (Pyykkö, Mol. Phys. 116, 1328, 2018), the last good to 8%. The cores are frozen, so their polarisation is left out. The atoms described are any H, any hydroxyl's O, the nearest metal to any H on metal and, where electrons are trapped, the nearby metal or pair of metals whose spheres gain most s electrons in r²SCAN. Beside an H, those must also match the metals that hold the electrons in our DFT code. If that leaves no O or no metal, the most changed one is added, which is that within 4 Å whose 1s level the defect moves most, up or down. In, Ga and Zn count as bonded to O within 2.65, 2.35 and 2.5 Å, and to H within 2.45, 2.2 and 2.25, and H to O within 1.3. Against PySCF's r²SCAN with all electrons in 11 small molecules, the gradients at In, Ga and Zn were on average 10 to 12% too small with the usual potentials, and 2 to 4% with semicore ones, which free the next s and p shells. With either they were about 4% too small at O, and 3% too large at H. In four cells of amorphous InGaZnO₄, semicore potentials raised In's by 10%, Ga's by 9% and Zn's by 4%. No value here is corrected for that. In five defects' cells with the usual potentials, a cutoff of 600 eV or four k-points moved an element's in r²SCAN by under 1% on average. No larger cell was tried, and no second code has repeated a film. Against seven measured couplings of Zn, Ga and O in crystalline oxides and hydroxides, r²SCAN's median miss was 20%, which misses our bar of 15%, LAK's 20% and HSE06's 18%. r²SCAN's were 20 to 26% too small at three Ga, 43% at the one Zn, and up to 17% too large at three O. With semicore potentials, which we tried afterwards, its median miss was 18%. We found none at In or H, or in a film. Sites with no such form, which can be most of them, give no value. Two sites that lead to one form count once, and a quantity is over those that have it in all its methods. The methods share their atoms, so they can agree on a difference that is only the sample's scatter."], "members": [{"member": "In:Ga:Zn = 1:0:5, cooled at 30 K/ps", "note": "Over 16 values, with a standard error of about 2.1. In 14, the form is shallow in r²SCAN, and may ionise in a larger cell. In 16, the form is of a sort that in HSE06 is almost never as stable as charge +1, except in Ga-rich films with no In. In 5, the form lies over another that a wider search found at its site. In 2, the form leaves a lasting rearrangement of the film.", "r²SCAN": 17.4, "LAK": 17.7, "HSE06": 18.0}, {"member": "In:Ga:Zn = 0:1:5, cooled at 30 K/ps", "note": "Over 19 values, with a standard error of about 1.6. In 9, the form is shallow in r²SCAN, and may ionise in a larger cell. In 9, the form lies over another that a wider search found at its site. In 19, the form is of a sort that in HSE06 is almost never as stable as charge +1, except in Ga-rich films with no In. In 1, the form relaxes to another structure in HSE06.", "r²SCAN": 19.2, "LAK": 19.5, "HSE06": 19.8}], "agreement": {"margin": 3.0, "all methods": {"on_each_member's_sign": {"agree": 2, "disagree": 0}, "on_each_pair's_order": {"agree": 0, "disagree": 0, "too_close_to_tell": 1}}, "LAK against r²SCAN": {"on_each_member's_sign": {"agree": 2, "disagree": 0}, "on_each_pair's_order": {"agree": 0, "disagree": 0, "too_close_to_tell": 1}, "mean_difference": 0.3, "mean_absolute_difference_as_percent_of_the_mean_size": 1.6, "mean_absolute_difference_in_changes_between_members_as_percent_of_their_mean_size": null}, "HSE06 against r²SCAN": {"on_each_member's_sign": {"agree": 2, "disagree": 0}, "on_each_pair's_order": {"agree": 0, "disagree": 0, "too_close_to_tell": 1}, "mean_difference": 0.6, "mean_absolute_difference_as_percent_of_the_mean_size": 3.3, "mean_absolute_difference_in_changes_between_members_as_percent_of_their_mean_size": null}}}]}